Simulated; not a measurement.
{"formula": "SrCa3Ga2", "space_group": "Pmc2_1", "property": "plasma frequency and Fermi velocity", "method": {"name": "r²SCAN", "program": "The DFT code and BoltzTraP2 26.3.1", "known_error": "In our tests on 28 metals, its plasma frequencies missed the measured ones by 13% in the median and were mostly too high, most of all in the magnets Fe and FeSn, at 1.7 and 2.6 times the measured."}, "notes": ["BoltzTraP2 interpolated the bands from 1755 irreducible k-points. The sums over the Fermi surface are at 300 K, without spin–orbit coupling. The plasma frequency is Drude's, unscreened. All electrons are taken to have one mean free path λ, which isn't calculated. Correlations that make electrons heavier are left out."], "values": {"plasma_frequency_eV": 1.67, "rms_fermi_velocity_1e5_m_per_s": 2.11, "resistivity_times_mean_free_path_1e-16_ohm_m2": 41.6, "lowest_plasma_frequency_eV": 1.12, "highest_plasma_frequency_eV": 2.03, "resistivity_times_mean_free_path_along_best_axis_1e-16_ohm_m2": 28.6, "resistivity_times_mean_free_path_along_worst_axis_1e-16_ohm_m2": 76.7}, "structure": {"cell": {"a": 5.143, "b": 9.604, "c": 7.513}, "sites": [["Sr", "2a", 0, 0.0657, 0], ["Ca", "2a", 0, 0.3246, 0.3709], ["Ca", "2b", 0.5, 0.1858, 0.6811], ["Ca", "2b", 0.5, 0.4337, 0.054], ["Ga", "2a", 0, 0.3654, 0.78], ["Ga", "2b", 0.5, 0.1418, 0.2725]], "relaxed_in": "r²SCAN", "starting_structure": "a calculated one from the Alexandria database"}, "ground_state": {"method": "r²SCAN", "program": "dft", "energy_above_hull_meV_per_atom": 33, "magnetic_order": "none"}, "notes_on_the_results": {"notes": ["The plasma frequency is 2.03 eV along a, 1.72 along c and 1.12 along b, with a root mean square of 1.67. On their own k-mesh, these sums have 0.74 states per eV and atom at the Fermi level.", "The resistivity times λ is 28.6 × 10⁻¹⁶ Ω m² along a, 41.5 along c and 76.7 along b, with a harmonic mean of 41.6."]}, "run_times": {"this_property": ["r²SCAN single point with band energies, 9 runs (12 atoms, 120 k-points): from 16 s (bands at 45 k-points) to 1.8 min (bands at 1,755 k-points) on 16 vCPUs (AMD EPYC), summing to 6.5 min.", "BoltzTraP2, band interpolation and Boltzmann transport, 5 runs (12 atoms, 8 bands): from 2 s (45 irreducible k-points) to 18 s (1,755 irreducible k-points) on 4 vCPUs (AMD EPYC), summing to 28 s.", "Together these used 1.8 vCPU-hours."]}}